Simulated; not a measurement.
{"formula": "NdPtGe2", "space_group": "Immm", "property": "phonon-limited electrical resistivity", "method": {"name": "An attempt at harmonic phonons and their coupling to the electrons by linear response in r²SCAN, without spin–orbit coupling, and then at the Boltzmann equation, whose result our own script scales to the converged plasma energy", "program": "our DFT code", "known_error": "In our tests, several metals that have been made had an imaginary phonon in PBEsol, and of the 48 that didn't, three had one in r²SCAN."}, "notes": ["Our DFT code relaxed the crystal again in r²SCAN, where its volume is the same. Linear response gave its harmonic phonons and their coupling to the electrons, on a mesh that stands for a supercell 17 Å wide. The electrons' smearing of 0.4 eV, with which the phonons were calculated, can hide a weak charge-density wave. For the sums over the Fermi surface, the phonons and their coupling were interpolated onto a much denser mesh.", "The 4f moments of Nd, which would scatter the carriers too, are left out. Spin–orbit coupling is left out, which may matter with Pt.", "The remaining notes are on the crystal's structure and ground state.", "Nd is calculated as trivalent, with its 4f electrons held in the core, so their moment and levels are left out. Its PAW file is pslibrary's, regenerated with an added f projector that was set by agreement with VASP.", "The ground state's values with spin–orbit coupling are our DFT code's without it, plus the changes that VASP finds in r²SCAN, since our DFT code can't add it with our PAW files that hold 4f electrons in the core."], "caution": "Some of these results are doubtful; see the notes after them.", "structure": {"cell": {"a": 4.432, "b": 8.806, "c": 16.556}, "sites": [["Nd", "4g", 0, 0.2422, 0], ["Nd", "4i", 0, 0, 0.2025], ["Pt", "8l", 0, 0.2461, 0.3505], ["Ge", "4i", 0, 0, 0.4264], ["Ge", "4j", 0.5, 0, 0.0742], ["Ge", "8l", 0, 0.3493, 0.1989]], "relaxed_in": "r²SCAN", "starting_structure": "a calculated one from the Materials Project"}, "values": {"resistivity_300K_microohm_cm": null}, "ground_state": {"method": "r²SCAN", "program": "our DFT code", "energy_above_hull_meV_per_atom": 0, "magnetic_order_without_4f_moments": "none"}, "notes_on_the_results": {"notes": ["No value is given. Its softest phonons depend too much on how they are interpolated, as they do in a crystal that is nearly unstable, or on a mesh that is too coarse. There were 2 runs, in which the phonons' mesh, the k-points and the Fermi surface's mesh stood for supercells of the following widths. At 13, 40 and 80 Å, the softest phonons depended much on their interpolation, and λ was 1.50. At 17, 33 and 99 Å, the softest phonons depended much on their interpolation, and λ was 1.22. No larger mesh was tried, by our limits on a calculation's memory and time.", "The run's numbers follow all the same. They may be far off.", "By the Boltzmann equation, phonons give a perfect crystal 70.0 μΩ cm at 300 K, as the inverse of its mean conductivity. It is 47.7 along a, 120 along b and 73.8 along c.", "Carriers, in r²SCAN: a plasma energy of 3.44 eV, 0.31 states per eV per atom at the Fermi level, and a root mean square speed of 0.55 × 10⁶ m/s. The plasma energy is a root mean square over directions. It is 4.05 along a, 2.52 along b and 3.59 along c.", "Scattering: λ = 1.22, and λ_tr = 0.97 with each collision counted by how much it turns the current. Half of λ_tr comes from phonons under 6.8 meV. The lifetime, by Drude's formula, is 5.89 fs.", "In μΩ cm, the resistivity is 1207 λ_tr over the square of the plasma energy in eV, times 0.99 for how fully 300 K excites the phonons, and times 0.72 for the rest: the current favours the states that scatter least, and the bands change within kT of the Fermi level. With only the temperature and the phonons' excitation changed, as in Ziman's formula, it rises by 0.343% per K at 300 K, and falls to 15.4 μΩ cm at 77 K, where that formula errs high. Half of the resistivity at 77 K comes from phonons under 4.5 meV.", "The mean free path, weighted by the current, is 4.98 nm. A square wire 8 nm wide along a, the best of three directions at right angles, would have 59.7 μΩ cm, if its walls scatter every electron diffusely. Wires in other directions may differ: in our two tests on cubic metals, they gave up to 7% more in NiAl, and about twice as much in ReO₃.", "By Drude's formula, the resistivity is scaled from the plasma energy on the Fermi surface's mesh to the converged one. The mean free path isn't scaled, and its change with the mesh isn't given. With an eighth of the points on the mesh for the Fermi surface, the resistivity comes out 4% lower, and changes by up to 6% along single directions, and the wire's differs by 2%. The density of states on the mesh for the Fermi surface is 7% above the converged one, so λ is probably about as much too high. The figure that is given for the states at the Fermi level is the converged one, and not the mesh's. These numbers are from the run at 17, 33 and 99 Å. The phonons were calculated directly at none of the wavevectors that would double the primitive cell, so an instability there could be missed. Correcting the interpolated phonons on a finer mesh of k-points moves λ by an estimated 32%, so it is rougher than usual.", "The remaining notes are on the crystal's structure and ground state.", "Learned potentials relaxed some other structures of this formula and put them higher, and DFT didn't calculate them, so one may still be lower."]}, "run_times": {"this_property": ["Our DFT code, r²SCAN single point (16 atoms, 45 k-points): 25 s on 4 vCPUs (Intel Xeon).", "Our DFT code, r²SCAN single point (16 atoms, 288 k-points): 15 s on 16 vCPUs (Intel Xeon).", "Our DFT code, r²SCAN relaxation (16 atoms, 135 k-points, 2 steps): 15 s on 16 vCPUs (Intel Xeon).", "Our DFT code, r²SCAN DFPT electron–phonon coupling with its ground state, Boltzmann resistivity and Eliashberg equations, 2 runs (16 atoms): 99 min (120 k-points, 15-point q-mesh, 3,240-point fine k- and q-mesh) and 1.7 h (243 k-points, 9-point q-mesh, 1,944-point fine k- and q-mesh) on 60 vCPUs (Intel Xeon).", "Together these used 204 vCPU-hours."]}}